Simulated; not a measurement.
{"formula": "La5Co2Al3", "space_group": "Cmcm", "property": "plasma frequency and Fermi velocity", "method": {"name": "r²SCAN", "program": "The DFT code and BoltzTraP2 26.3.1", "known_error": "In our tests on 28 metals, its plasma frequencies missed the measured ones by 13% in the median and were mostly too high, most of all in the magnets Fe and FeSn, at 1.7 and 2.6 times the measured."}, "notes": ["BoltzTraP2 interpolated the bands from 1400 irreducible k-points. The sums over the Fermi surface are at 300 K, without spin–orbit coupling. The plasma frequency is Drude's, unscreened. All electrons are taken to have one mean free path λ, which isn't calculated. Correlations that make electrons heavier are left out.", "The remaining notes are on the crystal's structure and ground state.", "r²SCAN puts the magnetic metals Cr, Fe and Co too low in energy beside many of their compounds, so one that has been made can seem unstable, most of all where that element is among its competing phases."], "values": {"plasma_frequency_eV": 1.79, "rms_fermi_velocity_1e5_m_per_s": 1.94, "resistivity_times_mean_free_path_1e-16_ohm_m2": 31.9, "lowest_plasma_frequency_eV": 1.58, "highest_plasma_frequency_eV": 2.01, "resistivity_times_mean_free_path_along_best_axis_1e-16_ohm_m2": 26.0, "resistivity_times_mean_free_path_along_worst_axis_1e-16_ohm_m2": 39.7}, "structure": {"cell": {"a": 14.184, "b": 6.75, "c": 10.645}, "sites": [["La", "4c", 0, 0.0887, 0.25], ["La", "8e", 0.38, 0, 0], ["La", "8g", 0.2144, 0.7647, 0.25], ["Co", "8f", 0, 0.172, 0.5642], ["Al", "4c", 0, 0.6151, 0.25], ["Al", "8e", 0.1457, 0, 0]], "relaxed_in": "r²SCAN", "starting_structure": "a guess, made by putting other elements into another crystal's structure, and relaxing or resizing it with learned potentials"}, "ground_state": {"method": "r²SCAN", "program": "dft", "energy_above_hull_meV_per_atom": 38, "magnetic_order": "none"}, "notes_on_the_results": {"notes": ["The plasma frequency is 2.01 eV along a, 1.76 along c and 1.58 along b, with a root mean square of 1.79. On their own k-mesh, these sums have 0.83 states per eV and atom at the Fermi level.", "The resistivity times λ is 26.0 × 10⁻¹⁶ Ω m² along a, 32.8 along c and 39.7 along b, with a harmonic mean of 31.9."]}, "run_times": {"this_property": ["r²SCAN single point with band energies, 10 runs (20 atoms, 96 k-points): from 22 s (bands at 40 k-points) to 92 s (bands at 700 k-points) on 16 vCPUs (AMD EPYC), summing to 10 min.", "BoltzTraP2, band interpolation and Boltzmann transport, 5 runs (20 atoms): from 3 s (12 bands, 228 irreducible k-points) to 15 s (12 bands, 1,400 irreducible k-points) on 4 vCPUs (Intel Xeon), summing to 34 s.", "Together these used 2.8 vCPU-hours."]}}